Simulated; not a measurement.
{"step": "W((CH3)3CN)2(N(CH3)2)2* → W((CH3)3CN)(N(CH3)2)2* + (CH3)3CN*", "face": "tetragonal WSi₂(112)", "about": "Part of a network of reactions for the thermal atomic layer deposition of WSi2 on itself. The slab was cut from the crystal at rev-vdW-DF2's lattice (a = 3.226, c = 7.858 Å), and is 8.4 Å thick, with its lowest 57% of atoms held and Si outermost. In rev-vdW-DF2 it had the lowest surface energy of 19 endings of 9 low-index faces that aren't polar, each in its smallest cell, at chemical potentials midway between those of the film's equilibria with its two neighbouring solids. In rev-vdW-DF2's tests of this slab with Cl, CO and an adatom, a finer k-mesh than the energies' moved an energy of adsorption by up to 0.005 eV (0.3%), a wider cell (where the site was the same) by 0.04 eV (2.4%), and more held layers by 0.09 eV (5.5%), where the percentages are of those energies' mean size. Its outer atoms shift off their symmetric places, in patterns that lie within 0.02 eV a cell of one another. The film is taken to be this form of the crystal, though it may grow in another, or be amorphous.", "method": "Plane-wave PAW DFT in our DFT code. rev-vdW-DF2 made the structures and vibrations, from starts that learned potentials proposed, and r²SCAN+rVV10, optB88-vdW and RPBE are single points on those structures. optB88-vdW is close kin to rev-vdW-DF2, so their agreement shows little, and RPBE has no dispersion, so it binds large fragments too weakly. A star marks what is adsorbed. Each fragment is alone in its cell on a clean face, where a film that grows is crowded and rough. Energies are electronic, with no zero-point energy unless they say so. The slab is W32Si80, with its lowest 64 atoms held, in a cell of 1.66 nm² by 27.5 Å, with a dipole correction. Its k-mesh is 2×2 shifted for structures and 3×3 shifted for energies, which are extrapolated from a Gaussian smearing of 0.2 eV. Each energy had a search for lower electronic states. rev-vdW-DF2's also tested for a magnet, and the other methods have spin only where it found one. Wavenumbers are with the slab held still, so by the reduced mass the stretch of a bond to one of its atoms is too low, by up to about half where that atom is much the lighter. Reactants and products are each at their lowest found, and apart, from runs that aren't among those timed here. For a metal complex that any cycle doses, a whole silane, H2, O2, O3 and N2O, that is only among the forms in which it lands from the gas. Free molecules and solids were relaxed in rev-vdW-DF2 too, in cells and meshes of their own, and each method has one cutoff for them and the slab. Atoms count as bonded within 1.22 times the sum of their covalent radii plus 0.1 Å, and hollows of different stacking aren't told apart.", "search": "The learned potential PET-MAD began 36 scans and 80 guesses with the bonds half made, and refined the lowest, which it also tried at 24 other places. Another learned potential climbed from 32 copies of the lowest tops. A second search began from a low pose of W((CH3)3CN)2(N(CH3)2)2* that DFT had relaxed. DFT tried 6 of the lowest paths, and a lower one may exist. Moves between sites and conformers are taken to be faster than the step. One calculator jumped between all these structures, which is the likely cause of any warning on its trajectory's energy.", "known_errors": ["Against 15 barriers of small molecules on Ru, Rh, Ir and NiAl, derived from measurements (three are those of functionals that match molecular beams, one of them RPBE), the mean absolute error was 0.41 eV (46% of the mean size) in rev-vdW-DF2, 0.50 (55%) in r²SCAN+rVV10, 0.35 (39%) in optB88-vdW and 0.16 (18%) in RPBE. On average rev-vdW-DF2 put the 7 from the gas 0.56 eV (77%) too low, the 5 splittings on the surface 0.29 eV (31%) too low and the 3 recombinations 0.28 eV (22%) too high. In rev-vdW-DF2, 29 differences between them of over 0.2 eV (0.87 on average) were 58% off, and 86% had the right sign. So rev-vdW-DF2 missed our pass mark (0.2 eV and 25%, with differences under 50% off and 85% right in sign). RPBE met it. Trends between faces are barely tested. No measured case had a halogen, a precursor or a large ligand, or was on Mo or a silicide.", "In all 26 whole reactions that were checked against tabulated enthalpies (of metal halides, carbonyls and RuO₄), all four methods put the way from the gaseous precursor to the film too far uphill, by a mean 1.6 to 1.9 eV a molecule (47% to 57% of the mean size). Their spread doesn't show this error, and how it's shared among the steps is unknown.", "A random 162 steps were searched again on PET-MAD alone, about three times as hard and from another seed. In rev-vdW-DF2 its top was over 0.1 eV lower (about 14% of a typical barrier) in 24, and that much higher in 11. Only 10 of the lower ones were converged saddles that lead to the products, and those were at most 0.5 eV lower.", "As a test of the program alone, VASP made r²SCAN+rVV10 single points on the same structures for 1099 steps of smaller fragments without spin. Its barriers differed from our DFT code's by a mean 0.004 eV (0.6% of their mean size), and by at most 0.03."], "outcome": "The top is a saddle that was converged on DFT's forces, with a negative curvature along its mode. DFT relaxations from its two sides gave the structures before and after it. Those could stop at 0.05 eV/Å, so either may be a shelf and no true minimum.", "top_above_the_reactants_eV": {"rev-vdW-DF2": 2.02, "r²SCAN+rVV10": 2.29, "optB88-vdW": 2.07, "RPBE": 2.19, "range": "0.27 eV, 13% of their mean size (0.27 eV without RPBE)"}, "top_above_the_free_molecule_eV": {"rev-vdW-DF2": -1.09, "r²SCAN+rVV10": -1.32, "optB88-vdW": -1.19, "RPBE": 2.16, "range": "3.48 eV, 242% of their mean size (0.23 eV without RPBE)", "signs": "differ, but only by RPBE's"}, "reaction_energy_eV": {"rev-vdW-DF2": -1.2, "r²SCAN+rVV10": -1.24, "optB88-vdW": -1.02, "RPBE": -1.12, "range": "0.22 eV, 19% of their mean size (0.22 eV without RPBE)", "signs": "agree"}, "rates": {"about": "By transition-state theory, at kT/h over the highest in free energy of the top and the two sides, with no tunnelling, diffusion or count of equivalent paths. Where two fragments meet, a constant is per site, and is to be multiplied by both coverages. The adsorbate's atoms vibrate harmonically on a rigid slab, with imaginary modes and those under 50 cm⁻¹ raised to that, which understates the entropy of what is loosely bound.", "°C": [200, 300, 400], "forward": {"rev-vdW-DF2_zero_point_change_to_the_top_eV": -0.03, "rev-vdW-DF2_prefactor_over_the_top_at_300_°C_per_s": "3.0e+12", "log10_rate_constant_per_s": {"rev-vdW-DF2": [-8.8, -5.1, -2.4], "r²SCAN+rVV10": [-11.6, -7.4, -4.4], "optB88-vdW": [-9.3, -5.5, -2.8], "RPBE": [-10.6, -6.5, -3.7], "range": [2.8, 2.3, 2.0], "range_without_RPBE": [2.8, 2.3, 2.0]}}, "backward": {"rev-vdW-DF2_zero_point_change_to_the_top_eV": -0.02, "rev-vdW-DF2_prefactor_over_the_top_at_300_°C_per_s": "3.4e+12", "log10_rate_constant_per_s": {"rev-vdW-DF2": [-21.7, -15.7, -11.5], "r²SCAN+rVV10": [-24.9, -18.3, -13.7], "optB88-vdW": [-20.2, -14.5, -10.4], "RPBE": [-22.6, -16.4, -12.1], "range": [4.7, 3.8, 3.3], "range_without_RPBE": [4.7, 3.8, 3.3]}}, "from_the_gas": {"about": "Of an ideal gas that is trapped at every collision, and then either leaves or takes this step, on 15 sites a nm².", "collisions_per_site_and_s_at_10_Pa": [4000.0, 3600.0, 3300.0], "log10_chance_per_collision": {"rev-vdW-DF2": [-0.3, -1.9, -3.2], "r²SCAN+rVV10": [0.0, -0.3, -1.5], "optB88-vdW": [0.0, -1.1, -2.4], "RPBE": [-34.7, -30.5, -27.5], "range": [34.7, 30.2, 26.0], "range_without_RPBE": [0.3, 1.6, 1.7]}}}, "in_rev-vdW-DF2": {"apart": {"W((CH3)3CN)2(N(CH3)2)2*": "W to 2 Si and 1 W; N to 1 Si (×2)", "W((CH3)3CN)(N(CH3)2)2*": "W to 5 Si and 2 W; N to 1 Si (×2)", "(CH3)3CN*": "N to 2 Si and 1 W"}, "along_the_path": {"before": {"eV_against_the_top_on_the_structures_mesh": -2.0, "parting_W1–N15_Å": 1.99, "bonded": "W to 2 Si and 1 W; N to 1 Si (×2)"}, "top": {"eV_against_the_top_on_the_structures_mesh": 0.0, "parting_W1–N15_Å": 2.83, "bonded": "W to 3 Si and 1 W; N to 2 Si; N to 1 Si"}, "after": {"eV_against_the_top_on_the_structures_mesh": -0.99, "parting_W1–N15_Å": 4.35, "bonded": "W to 2 Si and 1 W; N to 2 Si and 1 W; N to 1 Si"}}, "at_the_top": {"bonds_to_the_slab_Å": {"W1–Si(s)": [2.61, 2.87, 3.06], "W1–W(s)": [3.0], "N15–Si(s)": [1.79, 2.09], "N43–Si(s)": [1.87]}, "own_bonds_Å": {"C2–C6": 1.54, "C6–C7": 1.53, "C6–C11": 1.53, "C6–N15": 1.53, "C16–C20": 1.54, "C20–C21": 1.54, "C20–C25": 1.54, "W1–N29": 1.77, "C20–N29": 1.46, "W1–N34": 2.03, "C30–N34": 1.46, "N34–C35": 1.46, "W1–N43": 2.21, "C39–N43": 1.48, "N43–C44": 1.48}, "bader_charge_e": -1.21, "bader_charges_e": {"W1": 1.76, "C2": -0.01, "C6": 0.32, "C7": 0.01, "C11": 0.03, "N15": -1.59, "C16": 0.02, "C20": 0.37, "C21": 0.02, "C25": 0.03, "N29": -1.03, "C30": 0.32, "N34": -1.06, "C35": 0.31, "C39": 0.29, "N43": -1.34, "C44": 0.3}, "work_function_eV": {"clean": 4.64, "with_it": 3.53}, "d_band_centre_of_the_bonded_atoms_when_clean_eV": -0.3, "largest_move_of_a_slab_atom_Å": 0.25, "wavenumbers_cm-1": "127i 43 54 61 82 88 99 101 121 125 130 144 155 163 172 181 190 202 217 220 230 236 256 259 266 273 281 284 289 293 305 314 324 330 337 357 365 377 384 394 440 469 491 504 515 526 534 550 555 762 787 853 890 893 895 898 900 923 927 933 994 1004 1007 1010 1012 1015 1051 1071 1097 1104 1113 1120 1137 1140 1180 1184 1189 1197 1200 1205 1208 1331 1333 1335 1339 1364 1367 1373 1378 1395 1401 1405 1411 1414 1415 1418 1419 1423 1425 1429 1431 1435 1439 1440 1443 1444 1447 1449 1457 1462 1464 2859 2873 2895 2904 2920 2923 2925 2929 2938 2944 2948 2949 2983 2987 2995 2997 3002 3007 3008 3018 3024 3028 3035 3041 3049 3051 3055 3058 3069 3106", "structure_Å": "W1 0.00 0.00 1.67; C2 -4.44 -2.52 2.36; H3 -4.67 -3.22 1.54; H4 -4.98 -1.58 2.19; H5 -4.82 -2.97 3.29; C6 -2.93 -2.27 2.53; C7 -2.23 -3.61 2.82; H8 -2.66 -4.05 3.74; H9 -2.37 -4.32 2.00; H10 -1.16 -3.46 2.99; C11 -2.79 -1.35 3.74; H12 -3.36 -0.43 3.58; H13 -3.18 -1.85 4.63; H14 -1.74 -1.08 3.92; N15 -2.32 -1.58 1.30; C16 -0.70 3.47 3.55; H17 -0.53 3.79 2.51; H18 0.26 3.41 4.07; H19 -1.31 4.23 4.04; C20 -1.45 2.12 3.60; C21 -2.87 2.34 3.04; H22 -3.41 3.05 3.68; H23 -2.82 2.75 2.02; H24 -3.43 1.40 2.99; C25 -1.52 1.67 5.07; H26 -2.09 0.74 5.19; H27 -2.00 2.45 5.67; H28 -0.50 1.51 5.47; N29 -0.75 1.11 2.83; C30 0.68 -1.48 4.26; H31 0.29 -0.52 4.62; H32 0.09 -2.29 4.72; H33 1.72 -1.60 4.62; N34 0.63 -1.56 2.81; C35 1.27 -2.80 2.40; H36 0.79 -3.68 2.88; H37 1.22 -2.95 1.31; H38 2.33 -2.83 2.71; C39 2.13 2.20 2.32; H40 1.43 2.83 1.76; H41 3.15 2.58 2.17; H42 1.88 2.22 3.39; N43 2.05 0.79 1.86; C44 3.09 0.03 2.59; H45 3.12 -1.01 2.26; H46 2.90 0.08 3.67; H47 4.08 0.49 2.38; W(s) 0.42 -0.86 -1.17; Si(s) -0.50 1.55 -0.37; Si(s) -1.23 -2.29 0.06; Si(s) 2.24 0.67 0.00; Si(s) -3.60 -1.67 -0.35"}}, "notes": ["Whatever has over nine atoms other than H is in a wider cell than the rest. Each energy is taken against its own cell's clean slab."], "run_times": ["a search for a fragment's poses with the learned potential PET-MAD (159 atoms): 2,434 s on 16 vCPUs (AMD EPYC).", "a search for a step's saddles with the learned potential PET-MAD, 2 runs (159 atoms): 3,486 to 14,676 s each on 16 vCPUs (Intel Xeon).", "rev-vdW-DF2 search for a saddle and its ends in our DFT code, with the learned potential PET-MAD choosing the steps, 2 runs (159 atoms): 3,306 to 6,438 s each on 16 vCPUs (AMD EPYC).", "rev-vdW-DF2 relaxation of a slab in our DFT code (112 atoms): 51 s on 16 vCPUs (AMD EPYC).", "rev-vdW-DF2 single point on a slab in our DFT code, with a search for lower electronic states, 3 runs (112 to 159 atoms): 35 to 368 s each on 16 vCPUs (AMD EPYC).", "r²SCAN+rVV10 single point on a slab in our DFT code, with a search for lower electronic states, 2 runs (112 to 159 atoms): 165 to 437 s each on 16 vCPUs (AMD EPYC, Intel Xeon).", "optB88-vdW single point on a slab in our DFT code, with a search for lower electronic states, 2 runs (112 to 159 atoms): 110 to 186 s each on 16 vCPUs (AMD EPYC, Intel Xeon).", "RPBE single point on a slab in our DFT code, with a search for lower electronic states, 2 runs (112 to 159 atoms): 62 to 119 s each on 16 vCPUs (AMD EPYC, Intel Xeon).", "searches for saddles and their ends with a learned potential, and not DFT (159 atoms): 26 s on one shared H100.", "rev-vdW-DF2 force constants of an adsorbate by finite differences in our DFT code, 8 runs (159 atoms): 768 to 1,873 s each on 16 vCPUs (AMD EPYC, Intel Xeon)."]}